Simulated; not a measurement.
{"formula": "Ac3V2N6", "space_group": "I4/mmm", "property": "plasma frequency and Fermi velocity", "method": {"name": "r²SCAN", "program": "The DFT code and BoltzTraP2 26.3.1", "known_error": "In our tests on 28 metals, its plasma frequencies missed the measured ones by 13% in the median and were mostly too high, most of all in the magnets Fe and FeSn, at 1.7 and 2.6 times the measured."}, "notes": ["BoltzTraP2 interpolated the bands from 2044 irreducible k-points. The sums over the Fermi surface are at 300 K, without spin–orbit coupling. The plasma frequency is Drude's, unscreened. All electrons are taken to have one mean free path λ, which isn't calculated. Correlations that make electrons heavier are left out."], "structure": {"cell": {"a": 3.973, "c": 20.852}, "sites": [["Ac", "2a", 0, 0, 0], ["Ac", "4e", 0, 0, 0.1771], ["V", "4e", 0, 0, 0.3964], ["N", "4e", 0, 0, 0.3104], ["N", "8g", 0, 0.5, 0.0883]], "relaxed_in": "r²SCAN", "starting_structure": "a calculated one from the Alexandria database"}, "values": {"plasma_frequency_eV": 2.52, "rms_fermi_velocity_1e5_m_per_s": 3.9, "resistivity_times_mean_free_path_1e-16_ohm_m2": 35.3, "lowest_plasma_frequency_eV": 0.45, "highest_plasma_frequency_eV": 3.06, "resistivity_times_mean_free_path_along_best_axis_1e-16_ohm_m2": 24.1, "resistivity_times_mean_free_path_along_worst_axis_1e-16_ohm_m2": 497}, "ground_state": {"method": "r²SCAN", "program": "dft", "energy_above_hull_meV_per_atom": 0, "magnetic_order": "none"}, "notes_on_the_results": {"notes": ["The plasma frequency is 3.06 eV in the ab plane and 0.45 along c, with a root mean square of 2.52. On their own k-mesh, these sums have 0.24 states per eV and atom at the Fermi level.", "The resistivity times λ is 24.1 × 10⁻¹⁶ Ω m² in the ab plane and 497 along c, with a harmonic mean of 35.3."]}, "run_times": {"this_property": ["r²SCAN single point with band energies (11 atoms, 256 k-points, bands at 65 k-points): 36 s on 4 vCPUs (Intel Xeon).", "r²SCAN single point with band energies, 9 runs (11 atoms, 256 k-points): from 22 s (bands at 157 k-points) to 60 s (bands at 1,022 k-points) on 16 vCPUs (Intel Xeon), summing to 5.2 min.", "BoltzTraP2, band interpolation and Boltzmann transport, 5 runs (11 atoms, 3 bands): from 2 s (65 irreducible k-points) to 31 s (2,044 irreducible k-points) on 4 vCPUs (AMD EPYC), summing to 45 s.", "Together these used 89 vCPU-minutes."]}}